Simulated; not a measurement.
{"formula": "HfCu2Au", "space_group": "Pmmn", "property": "optical response and colour of a metal", "method": {"name": "r²SCAN", "program": "dft", "known_error": "In our tests on 21 metals, its reflectance near 633 nm missed the measured one by 4 percentage points in the median, but by 19 to 28 in copper, TiN and AuAl₂, and in an earlier test by 38 in VN."}, "notes": ["The spectrum is that of independent particles, without local fields or spin–orbit coupling. The free electrons' damping isn't calculated, but taken as 0.1 eV. The transitions between bands are smeared by 0.1 eV, and their lifetimes, which would smooth peaks and dips, are left out.", "A reflectance is a flat surface's at normal incidence, and the colour is that of its mirror reflection in daylight. They and ε are means over polarisations. The film is free-standing and has that mean ε, and the sunlight is AM1.5G. The sphere is far smaller than the wavelength, and a value for a range is a mean over photon energy.", "r²SCAN puts the filled d bands of Cu and Au too high, so any transitions from them begin too low, in a true metal by some tenths of an eV.", "The lowest plasmon is taken as the first energy at which ε₁ rises through zero with an ε₂ under 2, or under 5 if that zero is sharp. The strongest peak of energy loss can lie far higher."], "structure": {"origin_choice": 2, "cell": {"a": 4.535, "b": 5.812, "c": 4.605}, "sites": [["Hf", "2a", 0.25, 0.25, 0.1678], ["Cu", "4e", 0.25, 0.5047, 0.6646], ["Au", "2b", 0.25, 0.75, 0.1834]], "relaxed_in": "r²SCAN", "starting_structure": "a calculated one from the Alexandria database"}, "values": {"unscreened_plasma_energy_of_free_electrons_eV": 4.26, "least_unscreened_plasma_energy_over_polarisations_eV": 3.6, "polarisation_of_plasmon_and_onset": "along b", "lowest_plasmon_eV": 6.53, "interband_onset_eV": null, "reflectance_percent": {"450 nm": 48, "550 nm": 50, "633 nm": 51, "650 nm": 52}, "permittivity_at_633_nm": {"ε1": 5.2, "ε2": 16}, "interband_ε2": {"0.5 eV": 26, "0.75 eV": 30, "1 eV": 27, "1.25 eV": 21, "1.5 eV": 18, "2 eV": 16, "3 eV": 15, "5 eV": 11}, "colour_CIELAB": {"L*": 76, "a*": 1, "b*": 2, "C*": 2}, "sunlight_absorbed_by_an_opaque_piece_percent": 46, "daylight_through_a_10_nm_film_percent": 26, "width_of_hyperbolic_range_eV": 0.0, "absorption_of_a_small_sphere_in_water_um2_per_um3": {"400 to 700 nm": 15, "700 to 1350 nm": 5.4}, "mean_interband_ε2_from_800_to_2500_nm": 25}, "ground_state": {"method": "r²SCAN", "program": "dft", "energy_above_hull_meV_per_atom": 66, "magnetic_order": "none"}, "notes_on_the_results": {"notes": ["The free electrons' plasma energy is 4.26 eV (4.2 along a, 4.9 along b and 3.6 along c). The plasmon is given for light polarised along b, where the crystal conducts best. That polarisation's ε₁ first rises through zero at 2.74 eV, but with an ε₂ of 9.4 that is too damped to count as a plasmon. The lowest zero that is sharp, or has little loss, is the plasmon at 6.53 eV. By axis, the lowest plasmons are: none under 8 eV (a zero at 1.21 eV is too damped) along a, 6.53 eV (a zero at 2.74 eV is too damped) along b and none under 8 eV (a zero at 0.72 eV is too damped) along c.", "For light polarised along b, the ε₂ of the transitions between bands is already over 1 at 0.3 eV, the lowest energy that is looked at, so no onset is given. A clear window, in which it stays under 1 just above the plasmon, is looked for only where the plasmon lies under 5 eV.", "At 633 nm, by axis, ε is 6.1 + 12i along a, −8.0 + 13i along b and 18 + 23i along c. Depending on the polarisation, it reflects 40% along a, 62% along b and 51% along c, a contrast of 22 points.", "The absorption of a small sphere of it in water has no strong, clear peak between 0.5 and 5 eV, but rises to 42 μm² per μm³ by 5 eV. The sphere's plasmon needs ε₁ near −3.5 and a small ε₂.", "From 0.73 eV to 2.73 eV, ε₁ is negative for one polarisation and positive for another, and that is the widest of several such stretches. But to count as hyperbolic it has to be larger in size than ε₂ in both, and no such range is 0.05 eV wide. Within that stretch it comes nearest at 1.84 eV, where ε is 4.2 + 14i along a, −11 + 15i along b and 17 + 20i along c."]}, "run_times": {"this_property": ["r²SCAN single point with independent-particle optics (8 atoms, 490 k-points, 245-point k-mesh for the optics, 132 bands, k·p interpolation between the k-points): 81 s on 4 vCPUs (AMD EPYC)."]}}